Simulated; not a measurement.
{"formula": "Cs2(HF)(HF2)Cl", "space_group": "Fmm2", "property": "effective masses", "method": {"name": "r²SCAN without spin–orbit coupling or phonons, as the bare bands' conductivity masses, averaged over each edge's carriers at 300 K", "program": "The DFT code and BoltzTraP2 26.3.1", "known_error": "We have no test on bands as narrow as its holes', whose masses depend strongly on the functional, and whose real carriers often hop as small polarons, while in our tests the electrons' masses of 12 semiconductors were 8% off HSE06's."}, "notes": ["A carrier's mass is the harmonic mean over directions.", "The distance to the next band is the least at one k-point, among the states within 0.1 eV of the edge.", "Values are capped at 50 mₑ. A heavier mass is only rough, and the interpolation's noise can make it far too light.", "The remaining notes are on the crystal's structure and ground state.", "The gap of a halide in r²SCAN is typically 25 to 35% too narrow, by our tests."], "values": {"electron_mass_mₑ": 0.49, "electron_masses_by_direction_mₑ": {"along c": 0.45, "along b": 0.48, "along a": 0.56}, "electron_density_of_states_mass_mₑ": 0.49, "effective_density_of_conduction_states_at_300_K_per_cm3": 8.6e+18, "conduction_bottom_at": "Γ", "distance_to_the_next_conduction_band_eV": 0.88, "hole_mass_mₑ": 8.5, "hole_masses_by_direction_mₑ": {"along b": 4.0, "along a": 11, "along c": "over 50"}, "hole_density_of_states_mass_mₑ": 10, "effective_density_of_valence_states_at_300_K_per_cm3": 8.1e+20, "valence_top_at": "Γ", "distance_to_the_next_valence_band_eV": 0.01}, "structure": {"cell": {"a": 8.12, "b": 9.411, "c": 8.918}, "sites": [["Cs", "8b", 0.25, 0.25, 0], ["H", "4a", 0, 0, 0.1431], ["H", "4a", 0, 0, 0.7275], ["Cl", "4a", 0, 0, 0.3385], ["F", "4a", 0, 0, 0.031], ["F", "8c", 0, 0.1218, 0.7259]], "relaxed_in": "r²SCAN", "starting_structure": "a calculated one from the Open Quantum Materials Database"}, "ground_state": {"method": "r²SCAN", "program": "dft", "energy_above_hull_meV_per_atom": 42, "magnetic_order": "none"}, "notes_on_the_results": {"notes": ["Holes, whose edge lies at Γ: 4.03 mₑ along b, 11.0 along a and 68 along c, with a harmonic mean of 8.49. Their density-of-states mass, with all bands and valleys, is 10.1 mₑ. At the edge's own wavevector, the next band lies 0.10 eV lower. Among the states within 0.1 eV of the edge, that vertical distance falls to about 0.01 eV."]}, "run_times": {"this_property": ["r²SCAN single point with band energies, 5 runs (8 atoms, 4×4×4 k-mesh): from 7 s (bands at 4 k-points) to 25 s (bands at 92 k-points) on 4 vCPUs (Intel Xeon), summing to 76 s.", "r²SCAN single point with band energies, 2 runs (8 atoms, 4×4×4 k-mesh, bands at 320 k-points): 13 to 20 s each on 16 vCPUs (Intel Xeon).", "BoltzTraP2, band interpolation and Boltzmann transport (8 atoms, 4 bands, 296 irreducible k-points): 15 s on 4 vCPUs (Intel Xeon).", "Together these used 15 vCPU-minutes."]}}